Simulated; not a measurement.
{"formula": "C6H10Cu2N20", "space_group": "P2_1/c", "property": "surface energy and band edges", "of": {"face": "(1 0 1)", "termination": "N (out of C2N4H), with N (out of C2N4H) at 0.72 Å, N (out of CuCNH) at 0.88 Å, 2 N (out of 3 N) at 1.80 Å, H at 2.49 Å, N (out of 3 N) at 2.62 Å, NH at 2.71 Å, NH at 2.96 Å, CuCH (out of CuCNH) at 3.54 Å, C2N3H (out of C2N4H) at 3.87 Å, C2N3H (out of C2N4H) at 4.28 Å and CuCNH at 4.61 Å beneath it as cut"}, "method": {"name": "r²SCAN+rVV10 on a slab", "program": "dft"}, "notes": ["The cut isn't flat, but goes round some atoms.", "The cut breaks 3.8 Cu–N (2.48 to 2.52 Å) bonds per nm², for the two new faces together.", "The slab is bare and stoichiometric. A learned potential (PET-OMat) chose its cut and starting positions, from which r²SCAN+rVV10 relaxed it, with its middle held.", "The remaining notes are on the crystal's structure and ground state.", "r²SCAN makes azides too stable beside N₂. So an azide can seem stable though the real one would release energy by giving off N₂.", "Without a U, the gap in r²SCAN+rVV10 of a compound with moments on an open d shell can be several times too narrow.", "r²SCAN+rVV10 can choose the wrong magnetic order, or give one to a crystal that really has none."], "caution": "Some of these results are doubtful; see the notes after them.", "values": {"surface_energy_J_per_m2": null, "ionisation_energy_eV": null, "electron_affinity_eV": null}, "structure": {"cell": {"a": 11.931, "b": 6.164, "c": 10.721, "beta": 96.7}, "sites": [["Cu", "4e", 0.0522, 0.0441, 0.3756], ["C", "4e", 0.2238, 0.0904, 0.2029], ["C", "4e", 0.3969, 0.1421, 0.0964], ["C", "4e", 0.4758, 0.5338, 0.5599], ["N", "4e", 0.0163, 0.6679, 0.2886], ["N", "4e", 0.0657, 0.5415, 0.3594], ["N", "4e", 0.0953, 0.5648, 0.0512], ["N", "4e", 0.1134, 0.079, 0.9293], ["N", "4e", 0.1857, 0.5755, 0.1147], ["N", "4e", 0.2025, 0.0242, 0.3147], ["N", "4e", 0.2702, 0.5861, 0.1771], ["N", "4e", 0.3024, 0.5305, 0.8795], ["N", "4e", 0.3343, 0.0773, 0.1995], ["N", "4e", 0.3825, 0.0018, 0.3106], ["H", "4e", 0.1631, 0.1421, 0.1263], ["H", "4e", 0.3324, 0.1794, 0.0187], ["H", "4e", 0.4299, 0.6872, 0.5455], ["H", "4e", 0.4426, 0.2912, 0.124], ["H", "4e", 0.4559, 0.0574, 0.864]], "relaxed_in": "r²SCAN+rVV10", "starting_structure": "a measured one from the Crystallography Open Database", "slab": {"atoms": 152, "thickness_A": 15.0, "surface_cell": {"a": 6.16, "b": 16.95, "gamma": 90.0}}}, "ground_state": {"method": "r²SCAN+rVV10", "program": "dft", "energy_above_hull_meV_per_atom": 403, "magnetic_order": "antiferromagnetic", "kind_of_order_is_decided_in_this_method": false}, "notes_on_the_results": {"notes": ["More than 3.5 Å below the face, neighbouring atoms move 0.6 Å against each other as the slab relaxes, so it may no longer be a piece of this crystal. So its figures are unreliable, and none is given as a value.", "The remaining notes are on the crystal's structure and ground state.", "The magnetic order is undecided, since the lowest states are too close to rank with confidence.", "The gap depends on the order: in r²SCAN+rVV10 and on the same k-points, another state, with a net moment of 1.0 μB per formula unit, has a gap that is 0.11 eV narrower."], "on_the_method": {"known_error": "None applies, since it gives no value."}}, "run_times": {"this_property": ["The learned potential PET-OMat, first guess at the structure, which DFT may not use (76 atoms): 24 s on 4 vCPUs (Intel Xeon).", "The learned potential PET-OMat, screening and relaxations of candidate slabs, 6 runs: from 8 s (at most 96 atoms) to 15 min (at most 200 atoms, 7 faces) on 16 vCPUs (AMD EPYC), summing to 32 min.", "r²SCAN+rVV10 relaxation in a fixed cell, 5 runs (spin-polarised, cell with vacuum): from 9.8 min (228 atoms, 6 k-points, 9 steps) to 47 min (228 atoms, 12 k-points, 20 steps) on 16 vCPUs (Intel Xeon), summing to 1.7 h.", "r²SCAN+rVV10 single point, 10 runs (spin-polarised): from 79 s (76 atoms, 54 k-points) to 15 min (228 atoms, 15 k-points, cell with vacuum) on 16 vCPUs (Intel Xeon), summing to 48 min.", "r²SCAN+rVV10 single point with band energies, 4 runs (spin-polarised): from 27 s (76 atoms, 12 k-points, bands at 1 k-point) to 20 min (228 atoms, 15 k-points, bands at 17 k-points, cell with vacuum) on 16 vCPUs (Intel Xeon), summing to 37 min.", "HSE06 single point with band energies (76 atoms, 12 k-points, bands at 2 k-points, spin-polarised): 2.5 min on 32 vCPUs (Intel Xeon).", "HSE06 single point (152 atoms, 4 k-points, spin-polarised, cell with vacuum): 33 min on 16 vCPUs (Intel Xeon).", "Together these used 68 vCPU-hours.", "These runs were for 3 cuts of its faces together."]}}